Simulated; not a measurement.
{"property": "adsorption energy", "adsorbate": "Hhfac", "adsorbate_name": "hexafluoroacetylacetone (enol)", "adsorbate_formula": "C5H2F6O2", "surface": "TiN(111), with a full layer of NH in the places of the next N", "series": ["Adsorption of the β-diketones on TiN(111), with a full layer of NH in the places of the next N, changing the end groups", "Adsorption of Hhfac on NHx-ended nitrides, changing the nitride", "Adsorption of Hhfac on TiN(111), changing how the surface is ended"], "definition": "The energy of the slab with one adsorbate, less those of the relaxed clean slab and the free adsorbate, so that a negative one means binding. It has no zero-point, thermal or spin–orbit term.", "method": "Plane-wave PAW DFT, with a dipole correction and Gaussian smearing of 0.2 eV, extrapolated to none. r²SCAN+rVV10 relaxed the slabs at a cutoff of 570 eV with a shifted 2×2 mesh, and their energies are single points with a shifted 3×3 mesh. rev-vdW-DF2 and vdW-DF2 each relaxed the lowest structure and its references again, with no search of its own (so a looser form may be lower in it) and with the slab scaled to its own lattice, at 510 eV (570 for vdW-DF2). The free adsorbate is in a box, at Γ with 0.01 eV of smearing, relaxed from a conformer that the learned potential OrbMol chose. The DFT code's cutoffs are the middle of a smooth edge, and its single points have its search for lower electronic states. The slab's runs have no spin.", "slab": "The slab was cut from the bulk crystal, with 7 atomic layers, of which 4 are Ti. The lowest 3 are held at the bulk's places. A held layer of O covers its back. Its cell has 48 Ti, 48 N, 12 H and 12 O, and one adsorbate on one side, which is 1.08 per nm².", "search": "The learned potential PET-MAD with D3 and another learned potential proposed poses from 240 starts and 48 further moves. DFT took a few steps in 10 trials, and went on to relax 4. The search was for the whole molecule, and didn't look for its reactions, whose products may lie much lower. Starts were put in contact, so a barrier may lie between the gas and a structure here.", "known_errors": "This sort of face wasn't checked against measurements. On others r²SCAN+rVV10 mostly bound small adsorbates too strongly, with mean errors of 23% for atoms, radicals and CO on bare metals, 31% for other molecules there and 41% on bare conducting compounds. Against the RPA on its own structures, on Cu, Ru, Mo and TiN, r²SCAN+rVV10 bound molecules more strongly by 0.42 eV on average (44%, in 38 cases), and atoms and radicals by 0.45 eV (12%, in 17). rev-vdW-DF2 did so by 21% and 13%. In 70 random cases, two searches that were at least as thorough as this one differed by over 0.05 eV in five (by up to 1.2 eV, or about 50%), and in a sixth only one of them found a minimum with the molecule whole. So a lower structure is missed in a few per cent or more. In 25 cases, 1.3 to 2 times the area moved the energy by 0.02 eV on average (1%), and 0.19 at most. On ten metallic faces two more held layers moved CO's and O's energies by 0.06 eV on average (2%), and by 0.13 at most.", "notes": ["The full, ordered layer is an idealised ending."], "adsorption_energy_eV": {"r²SCAN+rVV10": -1.05, "rev-vdW-DF2": -0.58, "vdW-DF2": -1.23}, "agreement": "The 3 functionals agree on the sign. They span 0.65 eV, or 62% of r²SCAN+rVV10's value.", "in_r²SCAN+rVV10": {"geometry": {"about": "A bond here is a distance within 0.4 Å of the sum of two covalent radii, or 0.3 Å with H.", "binding": "1 of its O is bonded to 1 Ti of the surface; 1 of its C is bonded to 1 Ti of the surface. It accepts 2 hydrogen bonds. Within the adsorbate 1 O–H bond opened and 1 O–H bond formed. Within the slab 3 Ti–N bonds opened.", "bonds_to_the_surface": {"adsorbate O (which had bonds to 1 C and 1 H) to surface Ti (which had 6 N among its neighbours)": {"ang": [1.91], "bond_index_ICOBI": [0.75]}, "adsorbate C (which had bonds to 2 C and 1 O) to surface Ti (which had 6 N among its neighbours)": {"ang": [2.1], "bond_index_ICOBI": [0.56]}}, "hydrogen_bonds_ang": [{"surface N–H···F": 2.2}, {"surface N–H···O": 2.22}], "height_of_its_lowest_O_over_the_outermost_N_ang": 2.53, "angles_free_and_adsorbed_deg": {"at its bonded C": [[112.7, 122.9, 124.4], [115.3, 117.1, 118.1]]}, "largest_move_in_the_slab_but_for_H_ang": {"Ti": 1.86}, "shortest_distance_to_its_periodic_images_ang": 4.43}, "parts_of_the_energy_eV": {"straining_the_slab": 3.09, "straining_the_adsorbate": 1.35, "between_its_periodic_images_without_the_slab": -0.01, "joining_the_two_in_those_shapes": -5.48}, "rVV10's_term_within_the_whole_eV": -0.44, "bader_charges_e": {"net_on_the_adsorbate's_atoms": -1.16, "at_its_closest_bonds_before_and_after": {"adsorbate O (which had bonds to 1 C and 1 H)": [-1.16, -1.12], "adsorbate C (which had bonds to 2 C and 1 O)": [0.7, 0.34], "surface Ti (which had 6 N among its neighbours)": [2.0, 2.05]}}, "dipole_of_the_free_adsorbate_debye": 0.79, "work_function_clean_and_covered_eV": [2.49, 4.59], "d_band_centre_of_the_clean_site_from_the_fermi_level_eV": {"Ti": 1.08}, "other_relaxed_structures": [{"binding": "No atom of it is within bonding distance of the surface. It accepts 1 hydrogen bond.", "energy_from_the_same_zero_eV": -0.93}], "structure": {"about": "In Å, from the slab's nearest atom, with z along the outward normal.", "cell_ang": [[10.347, 0.0, 0.0], [-5.174, 8.961, 0.0], [0.0, 0.0, 31.0]], "adsorbate": ["O 2.75 -0.49 2.33", "C 2.03 -1.63 2.49", "C 0.68 -1.72 2.39", "C -0.17 -0.61 2.00", "O 0.43 0.62 1.76", "C -1.52 -0.56 2.61", "F -1.56 -0.29 3.93", "F -2.18 -1.74 2.44", "F -2.29 0.40 2.02", "C 2.90 -2.80 2.81", "F 2.22 -3.96 2.77", "F 3.93 -2.91 1.93", "F 3.46 -2.70 4.02", "H 0.22 -2.68 2.58", "H 2.07 0.22 2.23"], "nearest_atoms_of_the_slab": ["Ti 0.00 0.00 0.00", "H 2.45 -0.12 0.16", "H 4.24 -1.61 0.19", "H -3.50 -0.06 0.20", "H 4.30 -4.48 0.19", "H -1.28 -2.18 0.14", "H -1.29 2.05 0.20", "H 1.66 -3.00 0.20", "N 1.83 -0.07 -0.65", "H -3.57 -2.97 0.20", "N -0.99 1.55 -0.64", "N -0.96 -1.63 -0.65", "H 1.65 2.91 0.21", "N 4.27 -1.55 -0.83", "N -3.51 -0.05 -0.82", "N 4.27 -4.53 -0.82", "H -0.84 -4.56 0.20", "H 4.26 1.45 0.20", "H -3.55 2.89 0.20", "N 1.68 -3.05 -0.82", "N 1.68 2.94 -0.80", "N -3.50 -3.04 -0.81", "N 0.83 -1.58 -3.12", "N -1.81 -0.05 -3.12", "N 0.83 1.47 -3.11"]}}, "as_the_other_functionals_relaxed_it": {"rev-vdW-DF2": {"lattice_longer_by_percent": 0.1, "binding": "1 of its O is bonded to 1 Ti of the surface; 1 of its C is bonded to 1 Ti of the surface. It accepts 1 hydrogen bond. Within the adsorbate 1 O–H bond opened and 1 O–H bond formed. Within the slab 3 Ti–N bonds opened.", "bond_from_its_O_to_Ti_ang": 1.92}, "vdW-DF2": {"lattice_longer_by_percent": 2.5, "binding": "1 of its O is bonded to 1 Ti of the surface; 1 of its C is bonded to 1 Ti of the surface. Within the adsorbate 1 O–H bond opened and 1 O–H bond formed. Within the slab 3 Ti–N bonds opened.", "bond_from_its_O_to_Ti_ang": 1.93}}, "orbital_levels_from_the_vacuum_eV": {"about": "An empty level within 1.2 eV of the vacuum is left out.", "r²SCAN+rVV10": {"free_adsorbate": {"highest_filled": -7.6, "lowest_empty": -3.84}}}, "runs_below": "They are those on the slab with its adsorbate, and any that ran out of memory. The references' had like inputs, and are left out with their warnings. The first steps were stopped after six on purpose, which the DFT code can call a failure.", "run_times": ["relaxations with a learned potential, and not DFT (135 atoms): 66 s on one shared H100.", "search for poses with the learned potential PET-MAD-S 1.6.0 and D3 (135 atoms): 2,039 s on 16 vCPUs (AMD EPYC).", "r²SCAN+rVV10 first steps from several poses in the DFT code, 3 runs (135 atoms): 637 to 1,147 s each on 8 vCPUs (AMD EPYC).", "r²SCAN+rVV10 relaxation, 4 runs (135 atoms): 208 to 732 s each on 8 vCPUs (AMD EPYC).", "run in the DFT code that needed more memory, 2 runs: 398 to 977 s each on 8 vCPUs (AMD EPYC).", "r²SCAN+rVV10 single point (135 atoms): 510 s on 16 vCPUs (AMD EPYC).", "r²SCAN+rVV10 single point (135 atoms): 620 s on 8 vCPUs (AMD EPYC).", "rev-vdW-DF2 relaxation (135 atoms): 253 s on 8 vCPUs (AMD EPYC).", "rev-vdW-DF2 single point (135 atoms): 155 s on 8 vCPUs (AMD EPYC).", "vdW-DF2 relaxation (135 atoms): 306 s on 8 vCPUs (AMD EPYC).", "vdW-DF2 single point (135 atoms): 93 s on 16 vCPUs (AMD EPYC)."]}